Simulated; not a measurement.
{"formula": "NbCr", "space_group": "Pm-3m", "property": "Bader charges", "method": {"name": "r²SCAN, with Bader's analysis of the density", "program": "our DFT code", "known_error": "In our tests on over 100 crystals, our DFT code's and VASP's mean charges of an element differed by 0.01 e in the median, and by about 0.3 e at most, in perchlorates, where our DFT code's match a calculation with all the electrons."}, "notes": ["A Bader charge is not an oxidation state: in a salt it's usually smaller, and in an alloy it also counts how the atoms share the space.", "Our own script averages the atoms' charges, and gives any maximum of the density on a bond between two like atoms of a non-metal or metalloid to those atoms.", "Electrons between the atoms, as in an electride, count as an atom's unless the density has a maximum there.", "The remaining notes are on the crystal's structure and ground state.", "r²SCAN puts the magnetic metals Cr, Fe and Co too low in energy beside many of their compounds, so one that has been made can seem unstable, most of all where that element is among its competing phases.", "r²SCAN can give a metal moments that are too large, or that the real one lacks, and can choose the wrong order."], "values": {"mean_charges_e": {"Nb": 0.34, "Cr": -0.34}, "mean_basin_volumes_Å3": {"Nb": 15.9, "Cr": 14.1}}, "structure": {"cell": {"a": 3.106}, "sites": [["Nb", "1a", 0, 0, 0], ["Cr", "1b", 0.5, 0.5, 0.5]], "relaxed_in": "r²SCAN", "starting_structure": "a calculated one from the Alexandria database"}, "ground_state": {"method": "r²SCAN", "program": "our DFT code", "energy_above_hull_meV_per_atom": 169, "magnetic_order": "ferromagnetic"}, "run_times": {"this_property": ["Our DFT code, r²SCAN single point with Bader charges (2 atoms, 8,192 k-points, spin-polarised): 15 s on 4 vCPUs (AMD EPYC)."]}}